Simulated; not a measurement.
{"formula": "WRu2Pt4", "space_group": "C2/m", "property": "orbital make-up of the electronic states", "method": {"name": "r²SCAN, with Löwdin's projections of the states", "program": "our DFT code", "known_error": "In our tests on 61 crystals, our DFT code and VASP agreed within 0.05 eV on a centre and 1 point on a share nine times in ten, but another choice of orbitals often changes a share by 10 to 60% of itself, and typically moves a centre by 0.1 eV, or by 0.3 for an early metal's d and 0.7 for a metal's p."}, "notes": ["Our DFT code projects the states on free atoms' orbitals, made orthogonal by Löwdin's method, and our own script averages over energy, so counts and shares are approximate.", "A shell's centre is the mean energy of the middle 80% of its filled states, over all its element's atoms, and its marks are the means around their 10% and 90% points. Its count includes its share of the bonds, so a formally empty shell has one too.", "Energies are from the Fermi level, and states are counted down to −12 eV, or −17 for W 5d. A shell may have gaps between its marks, so its centre is a mean and needn't be a level. Weight in a distant band can pull a mark far out, and the centre too.", "Densities of states are of both spins, and are converged to about 5%, except beside narrow peaks and in dips. Those at the Fermi level are averaged over about 0.1 eV, so beside a steep edge they take in its tail.", "The rest of the states lies in shells that aren't named, such as most elements' outer s, or in no orbital, as between the atoms. Most metals' empty p shells aren't projected on, so their neighbours' counts and shares take in part of that weight.", "These states are calculated without spin–orbit coupling, which would split Pt 5d and W 5d."], "structure": {"cell": {"a": 8.635, "b": 3.888, "c": 6.242, "beta": 98.96}, "sites": [["W", "2a", 0, 0, 0], ["Ru", "4i", 0.2882, 0, 0.8693], ["Pt", "4i", 0.1468, 0, 0.4207], ["Pt", "4i", 0.4334, 0, 0.2762]], "relaxed_in": "r²SCAN", "starting_structure": "a calculated one from the Alexandria database"}, "values": {"filled_shells": {"W 5d": {"electrons_per_atom": 4.7, "centre_eV": -3.52, "lower_mark_eV": -6.4, "upper_mark_eV": -0.8}, "Ru 4d": {"electrons_per_atom": 7.2, "centre_eV": -2.9, "lower_mark_eV": -6.0, "upper_mark_eV": -0.6}, "Pt 5d": {"electrons_per_atom": 8.9, "centre_eV": -3.98, "lower_mark_eV": -6.4, "upper_mark_eV": -1.2}}, "states_at_the_fermi_level_per_eV_per_atom": 0.96, "mean_states_per_eV_per_atom_in_ranges_from_the_fermi_level": {"−1.5 to 0 eV": 0.96, "−0.3 to 0 eV": 0.87, "0 to 0.3 eV": 0.89, "0 to 1.5 eV": 0.75}, "shares_at_the_fermi_level_percent": {"Ru 4d": 42, "Pt 5d": 41, "W 5d": 10, "the rest": 8}, "states_at_the_fermi_level_per_eV_per_atom_of_its_element": {"W 5d": 0.66, "Ru 4d": 1.41, "Pt 5d": 0.68}}, "ground_state": {"method": "r²SCAN", "program": "our DFT code", "energy_above_hull_meV_per_atom": 64, "magnetic_order": "none"}, "notes_on_the_results": {"notes": ["Within 1.5 eV of the Fermi level the density of states, per eV and atom and averaged over about 0.1 eV, is highest (1.18) at −1.40 eV. Within 1.5 eV of the Fermi level it is lowest (0.52) at +1.35 eV."]}, "run_times": {"this_property": ["Our DFT code, r²SCAN single point with density of states (7 atoms, 600 k-points, 3,971-point k-mesh for the density of states): 33 s on 16 vCPUs (AMD EPYC)."]}}